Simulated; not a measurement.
{"formula": "InHfSbO6", "space_group": "P-31c", "property": "relaxed structure and formation energy", "method": {"name": "r²SCAN", "program": "dft", "known_error": "On oxides and halides in our tests, it missed measured formation enthalpies by 0.07 eV per atom and volumes by 1% on average. Its competing phases and elements may have used any of our builds. Put on one zero, their energies agreed within 0.13 meV per atom in nine of ten, but about one magnetic run in fifty ended in another state."}, "notes": ["A learned potential took the relaxation's first steps, and DFT finished it. No distortion of lower symmetry was looked for, except any that an order of spins or orbitals brings, so the crystal may be unstable against one.", "The values with spin–orbit coupling rest on a further run, with no atom moved. All the others leave it out.", "The hull is built from a list of measured and predicted phases of these elements, in the same method. Most of those were relaxed by a learned potential and then loosely by DFT, which in a few left the potential's cell as it was.", "In our tests the cohesive energies of 22 transition metals missed by 0.4 eV per atom on average, and a compound carries its elements' errors in proportion.", "Our list of phases has no other structure of this formula, so none was compared.", "The gap in r²SCAN is typically 20 to 30% too narrow, by our tests."], "values": {"formation_energy_eV_per_atom": -2.309, "energy_above_hull_meV_per_atom": 107, "cohesive_energy_eV_per_atom": 5.46, "band_gap_eV": 2.91, "gap_is_direct": false, "least_direct_gap_eV": 2.93, "density_g_per_cm3": 7.62, "volume_Å3_per_atom": 12.38, "magnetic_order": "none", "formation_energy_with_spin_orbit_eV_per_atom": -2.303, "band_gap_with_spin_orbit_eV": 2.92, "least_direct_gap_with_spin_orbit_eV": 2.94, "dimensions_of_bonding": 3, "is_polar": false, "nearest_neighbours_Å": {"Sb–O": 1.99, "Hf–O": 2.08, "In–O": 2.21}, "neighbours": {"In": "6 O at 2.21 Å [InO₆ octahedron, angles 87 to 93°]", "Hf": "6 O at 2.08 Å [HfO₆ octahedron, angles 80 to 96°]", "Sb": "6 O at 1.99 Å [SbO₆ octahedron, angles 85 to 94°]", "O": "1 Sb at 1.99 Å, 1 Hf at 2.08 Å and 1 In at 2.21 Å"}, "shortest_distances_of_other_pairs_Å": {"Hf–Sb": 3.07, "In–Hf": 3.82, "In–Sb": 3.82}, "lowest_mixture_of_other_formulas": [{"formula": "InSbO4", "space_group": "P2_1/c", "share_of_atoms": 0.667, "formation_energy_eV_per_atom": -1.723, "structure_is_from": "Alexandria"}, {"formula": "HfO2", "space_group": "P2_1/c", "share_of_atoms": 0.333, "formation_energy_eV_per_atom": -3.802, "structure_is_from": "the Materials Project"}], "energy_above_that_mixture_meV_per_atom": 107}, "structure": {"cell": {"a": 5.314, "c": 9.111}, "sites": [["In", "2b", 0, 0, 0], ["Hf", "2c", "1/3", "2/3", 0.25], ["Sb", "2d", "2/3", "1/3", 0.25], ["O", "12i", 0.0134, 0.3552, 0.6325]], "relaxed_in": "r²SCAN", "before_relaxation": {"source": "a calculated one from the Alexandria database", "space_group": "P-31c", "cell": {"a": 5.363, "c": 9.246}, "sites": [["In", "2b", 0, 0, 0], ["Hf", "2c", "1/3", "2/3", 0.25], ["Sb", "2d", "2/3", "1/3", 0.25], ["O", "12i", 0.0107, 0.3551, 0.633]]}}, "notes_on_the_results": {"notes": ["Through its 6 O, In shares corners with 6 Hf and 6 Sb. Through its 6 O, Hf shares edges with 3 Sb, and corners with 6 In. Through its 6 O, Sb shares edges with 3 Hf, and corners with 6 In.", "The formation energy is relative to tetragonal In, hcp Hf, rhombohedral Sb and O₂ molecules.", "No moments survive from a start with parallel spins.", "The band gap is indirect, from a point near k = (0.46, −0.23, 0.33) to Γ. The least direct gap lies at Γ. Here k is in the reciprocal axes of the conventional cell."]}, "run_times": {"relaxation_and_ground_state": ["The learned potential PET-MAD, first guess at the structure, which DFT may not use (18 atoms): 14 s on 4 vCPUs (Intel Xeon).", "r²SCAN single point, 3 runs (18 atoms): from 9 s (48 k-points) to 17 s (196 k-points) on 4 vCPUs (AMD EPYC), summing to 38 s.", "r²SCAN relaxation (18 atoms, 48 k-points, 6 steps): 13 s on 4 vCPUs (AMD EPYC).", "r²SCAN single point with band energies (18 atoms, 48 k-points, bands at 52 k-points): 8 s on 16 vCPUs (AMD EPYC).", "r²SCAN single point with band energies (18 atoms, 48 k-points, bands at 27 k-points): 12 s on 4 vCPUs (AMD EPYC).", "r²SCAN+SOC single point with band energies (18 atoms, 48 k-points, bands at 9 k-points): 11 s on 16 vCPUs (AMD EPYC).", "Together these used 10 vCPU-minutes."]}}